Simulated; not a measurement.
{"title": "On fluorinated α-Al₂O₃(0001), with 10.2 F per nm², one Al atom takes 3 OCH₃ in exchange for the surface's halide", "sort": "ligand exchange", "process": "A model of a step in thermal atomic layer etching. Materials and reagents are varied systematically, so this pair needn't be a known or workable etch.", "surface": "fluorinated α-Al₂O₃(0001), with 10.2 F per nm². The reacting atom is one of the top Al atoms, chosen for its bonds to F. As prepared it has 2 O and 2 F as neighbours, of which 1 F is terminal. But the starting surface here is a rebuilt form that a search found, 0.97 eV below the prepared one in r²SCAN+rVV10, in which the Al atom has moved 5.5 Å and has 3 F and 3 O as neighbours.", "notation": "Each energy is that of its equation's right side less the left, so it's negative where energy is released. What isn't in square brackets is a gas.", "series": [{"series": "On fluorides and fluorinated surfaces, a metal atom takes 3 OCH₃ in exchange for the surface's halide", "what_changes": "the surface", "here": "fluorinated α-Al₂O₃(0001), with 10.2 F per nm²"}, {"series": "On surfaces of Al₂O₃ that end in a halide, a metal atom takes 3 OCH₃ in exchange for the surface's halide", "what_changes": "the face or the site", "here": "fluorinated α-Al₂O₃(0001), with 10.2 F per nm²"}, {"series": "On fluorinated α-Al₂O₃(0001), with 10.2 F per nm², one Al atom takes 3 of an anionic ligand in exchange for the surface's halide", "what_changes": "the ligand", "here": "OCH₃"}, {"series": "On fluorinated α-Al₂O₃(0001), with 10.2 F per nm², one Al atom takes one OCH₃ after another", "what_changes": "their number", "here": 3}, {"series": "On fluorides and fluorinated surfaces, a metal atom takes as many OCH₃ as its valence", "what_changes": "the surface", "here": "fluorinated α-Al₂O₃(0001), with 10.2 F per nm²"}], "method": {"slab": "The slab was cut from the bulk crystal, with 4 Al–O₃–Al layers, of which the lowest is held. Some of the top layer's O were each exchanged for two F, at places that were sought with the learned potential PET-MAD and ranked in r²SCAN+rVV10. Its back has the same ending, which is held too. For this record DFT relaxed all but the 42 held atoms of the slab's 154 (Al₅₆O₇₀F₂₈), in a periodic cell of 12.58 by 12.58 Å at 120° (1.37 nm²) that is 30 Å high.", "dft": "Plane-wave PAW DFT in our DFT code, with a cutoff of 570 eV (around which the plane waves fade out), the Γ point alone, Gaussian smearing of 0.02 eV and a dipole correction. Each gas is one molecule in a box, at the same cutoff. Structures were converged on r²SCAN+rVV10's own forces, to 0.03 eV/Å unless a doubt says otherwise, by our optimiser, in which a learned potential only chooses the next point. Each energy is then a single point with a search for lower electronic states, magnetic ones included. The values in HSE06-D3(BJ), rev-vdW-DF2, RPBE and ωB97M-V are such single points on r²SCAN+rVV10's structures, and not those methods' own minima or saddles. RPBE has no dispersion term, so can put a state that dispersion binds, as it does a large adsorbed molecule, far too high.", "search": "Each changed surface was searched with the potential PET-MAD-S 1.6, learned from r²SCAN without spin, with D3(BJ) added, in 432 to 672 relaxations from random starts, short hot dynamics, ligands placed anew and hops of anions. Only forms in which every ligand is whole and bonded to the reacting atom, and no other metal atom has moved by over 1.6 Å, were counted. Those counts include a deeper search, from new starts and with more moves of anions, for the starting surface, the surface with 2 OCH₃ on its Al atom and 2 F fewer, the surface with 3 OCH₃ on its Al atom and 3 F fewer and the surface without its Al atom and 3 F. The prepared surface stays the start unless DFT puts another form over 0.1 eV lower. A further search began from a form of the state before that DFT had relaxed. The vacancy was also searched without the limit on moves, which found nothing over 0.1 eV below the given form. More starts were then made from these states' forms and their relatives' (with other ligands, or more or fewer, on this slab or a like one), and most were first relaxed and ranked with a second learned potential. Such a start led DFT to the given form of [the starting surface] and [the surface without its Al atom and 3 F]. This record's counts and times leave out that ranking, and the starts that weren't kept. Molecules' shapes and spins were searched with the learned potential OrbMol-v2. DFT relaxed the lowest one or few of each, and its own lowest is given. A lower form may exist."}, "known_errors": ["This sort missed our check against the temperatures at which chlorosilanes and TiCl₄ begin to etch fluoride powders, which tests only an order. Over 17 cases, the energy of an atom's whole removal from one flat face in r²SCAN+rVV10 put 28 of 38 like pairs (74%) in the measured order, where the mark was 75% and chance gives 50%. Those cases rest on seven slabs, and no other ligand or sort of surface was tested.", "A search with twice the effort and another seed led DFT to a form of one of the changed surfaces over 0.1 eV lower in 11 of 46 repeated cases (by up to 1.33 eV). Those repeats were made without any deeper search. On halides, slabs with 1.5 to 2.1 times the atoms changed 12 cases' energies by 0.076 eV on average (2.1% of their mean size), and by at most 0.22. VASP, on the same structures and where it found the same total moments, changed 26 cases' energies by 0.035 eV on average (1.3% of their mean size), and by at most 0.18. A finer k-mesh changed 24 cases' energies by 0.007 eV on average (0.2% of their mean size), and by at most 0.08.", "With two or more ligands on the atom, one search alone can miss a far lower form. ", "Molecules and crystals passed our check of the changes between like cases, against measured or tabulated enthalpies, which include the vibrations that these energies lack. r²SCAN+rVV10's mean errors, with their shares of the enthalpies' mean size, were 0.17 eV (5%) for 19 sublimations of halides, 0.10 eV (9%) for 13 gaseous dimers and adducts, 0.31 eV (33%) for 9 gas reactions that each exchange two to four F for Cl (half of it from InF₃ alone) and 0.33 eV (35%) for 4 reactions that form gaseous acetylacetonates. In the first two groups its values mostly lie above the enthalpies. On r²SCAN+rVV10's structures the four shares were 4, 8, 50 and 52% in HSE06-D3(BJ); 11, 10, 39 and 46% in rev-vdW-DF2; 43, 42, 41 and 53% in RPBE; 4, 5, 35 and 24% in ωB97M-V.", "Energies are electronic ones, extrapolated to no smearing, with no zero-point, thermal or entropy terms and no spin–orbit coupling. They hold for this slab and coverage, and the slab's size wasn't varied for this case.", "These are differences between minima. No barrier was calculated, nor any decomposition of the ligands, and each gas is the one written molecule, though some would condense or form larger ones."], "values": [{"quantity": "energy to take up the last ligand from its acid", "definition": "[the surface with 2 OCH₃ on its Al atom and 2 F fewer] + CH₃OH → [the surface with 3 OCH₃ on its Al atom and 3 F fewer] + HF", "eV": {"r²SCAN+rVV10": 0.11, "HSE06-D3(BJ)": 0.03, "rev-vdW-DF2": 0.07, "RPBE": 0.36, "ωB97M-V": 0.04}, "agreement": "The 4 methods with dispersion agree on the sign, and span 0.08 eV, or 73% of r²SCAN+rVV10's value. RPBE, without dispersion, has the same sign as r²SCAN+rVV10."}, {"quantity": "energy for the atom to leave with its ligands", "definition": "[the surface with 3 OCH₃ on its Al atom and 3 F fewer] → [the surface without its Al atom and 3 F] + Al(OCH₃)₃", "eV": {"r²SCAN+rVV10": 6.34, "HSE06-D3(BJ)": 6.33, "rev-vdW-DF2": 5.79, "RPBE": 4.07, "ωB97M-V": 6.32}, "agreement": "The 4 methods with dispersion agree on the sign, and span 0.55 eV, or 9% of r²SCAN+rVV10's value. RPBE, without dispersion, has the same sign as r²SCAN+rVV10."}, {"quantity": "energy for the atom to leave as its plain halide", "definition": "[the starting surface] → [the surface without its Al atom and 3 F] + AlF₃", "eV": {"r²SCAN+rVV10": 4.46, "HSE06-D3(BJ)": 4.29, "rev-vdW-DF2": 3.89, "RPBE": 2.86, "ωB97M-V": 4.3}, "agreement": "The 4 methods with dispersion agree on the sign, and span 0.57 eV, or 13% of r²SCAN+rVV10's value. RPBE, without dispersion, has the same sign as r²SCAN+rVV10."}, {"quantity": "energy of the whole removal from this site", "definition": "[the starting surface] + 3 CH₃OH → [the surface without its Al atom and 3 F] + Al(OCH₃)₃ + 3 HF", "eV": {"r²SCAN+rVV10": 6.01, "HSE06-D3(BJ)": 5.76, "rev-vdW-DF2": 5.37, "RPBE": 4.53, "ωB97M-V": 5.8}, "agreement": "The 4 methods with dispersion agree on the sign, and span 0.64 eV, or 11% of r²SCAN+rVV10's value. RPBE, without dispersion, has the same sign as r²SCAN+rVV10."}, {"quantity": "dimerisation energy of the product", "definition": "2 Al(OCH₃)₃ → (Al(OCH₃)₃)₂", "eV": {"r²SCAN+rVV10": -2.89, "HSE06-D3(BJ)": -2.78, "rev-vdW-DF2": -2.58, "RPBE": -1.98, "ωB97M-V": -2.81}, "agreement": "The 4 methods with dispersion agree on the sign, and span 0.31 eV, or 11% of r²SCAN+rVV10's value. RPBE, without dispersion, has the same sign as r²SCAN+rVV10."}, {"quantity": "energy to take up the last ligand from another reagent", "definition": "[the surface with 2 OCH₃ on its Al atom and 2 F fewer] + Si(CH₃)₃(OCH₃) → [the surface with 3 OCH₃ on its Al atom and 3 F fewer] + SiF(CH₃)₃", "eV": {"r²SCAN+rVV10": -0.44, "HSE06-D3(BJ)": -0.48, "rev-vdW-DF2": -0.43, "RPBE": -0.25, "ωB97M-V": -0.48}, "agreement": "The 4 methods with dispersion agree on the sign, and span 0.05 eV, or 11% of r²SCAN+rVV10's value. RPBE, without dispersion, has the same sign as r²SCAN+rVV10."}, {"quantity": "energy of the whole removal from this site by that reagent", "definition": "[the starting surface] + 3 Si(CH₃)₃(OCH₃) → [the surface without its Al atom and 3 F] + Al(OCH₃)₃ + 3 SiF(CH₃)₃", "eV": {"r²SCAN+rVV10": 4.37, "HSE06-D3(BJ)": 4.23, "rev-vdW-DF2": 3.86, "RPBE": 2.68, "ωB97M-V": 4.25}, "agreement": "The 4 methods with dispersion agree on the sign, and span 0.51 eV, or 12% of r²SCAN+rVV10's value. RPBE, without dispersion, has the same sign as r²SCAN+rVV10."}], "states": {"about": "All of these are r²SCAN+rVV10's, unless a key names another method. An atom's number is its place in the cell, and a bonded neighbour is any atom within about 1.3 times the sum of the covalent radii. A slab's gap and edges are those of the whole thin slab at its k-points, surface states and underside included, so they aren't the material's own. Where a molecule has no bound empty level, its LUMO is a state of its box. The dipole is the whole cell's, and is positive where its positive end is on top. Numbers differ from state to state. Positions are those of the reacting atom, its ligands and their bonded neighbours, or of the atoms around a vacancy, with the vacuum along +z.", "each": [{"state": "the starting surface", "formula": "Al₅₆O₇₀F₂₈", "other_starts_relaxed_by_dft_lie_higher_by_eV": [0.2, 0.27, 0.4, 0.97], "bonded_neighbours_Å": {"Al144": "F136 1.73, F149 1.85, F150 1.91, O127 1.89, O125 1.92, O121 1.93"}, "bonds_that_tie_it_to_the_surface_Å": {"Al144": [1.73, 1.85, 1.89, 1.91, 1.92, 1.93]}, "bader_charges_e": {"Al144": 2.62}, "gap_eV": {"r²SCAN+rVV10": 5.84, "HSE06-D3(BJ)": 6.89}, "band_edges_from_the_vacuum_eV": {"r²SCAN+rVV10": {"highest_filled": -8.89, "lowest_empty": -3.05}, "HSE06-D3(BJ)": {"highest_filled": -9.8, "lowest_empty": -2.9}}, "dipole_e_Å": 0.89, "positions_Å": "O121 10.51 3.51 14.92; O125 9.64 1.13 14.73; O127 12.09 1.51 14.76; F136 9.49 2.67 16.96; Al144 10.77 1.96 16.04; F149 10.54 0.27 16.77; F150 12.40 2.51 16.88"}, {"state": "the surface with 2 OCH₃ on its Al atom and 2 F fewer", "formula": "Al₅₆C₂H₆O₇₂F₂₆", "other_starts_relaxed_by_dft_lie_higher_by_eV": [0.2, 0.32, 2.25, 2.25, 2.26], "bonded_neighbours_Å": {"Al144": "F136 1.75, O158 1.87, O127 1.91, O153 1.91, O125 1.93, O121 2.00"}, "bonds_that_tie_it_to_the_surface_Å": {"Al144": [1.75, 1.91, 1.93, 2.0]}, "ligands'_bonds_to_metal_atoms_Å": ["OCH₃: O153–Al144 1.91, O153–Al145 1.80", "OCH₃: O158–Al143 1.81, O158–Al144 1.87"], "rise_from_its_starting_place_Å": 0.05, "bader_charges_e": {"Al144": 2.6, "O153": -1.46, "O158": -1.46, "sum over the ligands": -1.68}, "gap_eV": {"r²SCAN+rVV10": 5.92, "HSE06-D3(BJ)": 7.01}, "dipole_e_Å": 1.62}, {"state": "the surface with 3 OCH₃ on its Al atom and 3 F fewer", "formula": "Al₅₆C₃H₉O₇₃F₂₅", "other_starts_relaxed_by_dft_lie_higher_by_eV": [1.67, 2.88, 2.94, 2.94], "bonded_neighbours_Å": {"Al143": "O162 1.78, O157 1.89, O127 1.92, O152 1.93, O125 1.95, O121 1.99"}, "bonds_that_tie_it_to_the_surface_Å": {"Al143": [1.92, 1.95, 1.99]}, "ligands'_bonds_to_metal_atoms_Å": ["OCH₃: O152–Al143 1.93, O152–Al144 1.79", "OCH₃: O157–Al142 1.81, O157–Al143 1.89", "OCH₃: O162–Al140 1.87, O162–Al143 1.78"], "rise_from_its_starting_place_Å": 0.07, "bader_charges_e": {"Al143": 2.6, "O152": -1.46, "O157": -1.46, "O162": -1.47, "sum over the ligands": -2.55}, "gap_eV": {"r²SCAN+rVV10": 5.93, "HSE06-D3(BJ)": 7.01}, "band_edges_from_the_vacuum_eV": {"r²SCAN+rVV10": {"highest_filled": -7.61, "lowest_empty": -1.68}, "HSE06-D3(BJ)": {"highest_filled": -8.48, "lowest_empty": -1.47}}, "dipole_e_Å": 1.92, "positions_Å": "O121 10.50 3.51 14.91; O125 9.63 1.13 14.75; O127 12.09 1.51 14.76; Al140 8.87 4.00 15.77; Al142 9.91 -0.55 15.30; Al143 10.78 1.95 16.10; Al144 13.44 2.43 15.43; O152 12.43 2.52 16.92; C153 12.51 3.50 17.98; H154 12.08 4.45 17.66; H155 11.95 3.12 18.84; H156 13.55 3.64 18.27; O157 10.51 0.22 16.83; C158 11.34 -0.44 17.81; H159 12.30 -0.71 17.38; H160 11.50 0.24 18.65; H161 10.84 -1.33 18.17; O162 9.52 2.79 17.03; C163 8.75 2.37 18.16; H164 8.30 3.25 18.61; H165 7.97 1.67 17.84; H166 9.40 1.87 18.88"}, {"state": "CH₃OH", "formula": "CH₄O", "bonded_neighbours_Å": {"H1": "O2 0.96"}, "bader_charges_e": {"H1": 0.56, "O2": -1.11}}, {"state": "HF", "formula": "HF", "bonded_neighbours_Å": {"H1": "F2 0.92"}, "bader_charges_e": {"H1": 0.72, "F2": -0.72}}, {"state": "the surface without its Al atom and 3 F", "formula": "Al₅₅O₇₀F₂₅", "other_starts_relaxed_by_dft_lie_higher_by_eV": [0.55, 0.56, 0.66, 0.76, 0.76, 0.93], "bonded_neighbours_Å": {"O125": "Al143 1.69, Al119 1.81, Al106 1.92", "O127": "Al144 1.74, Al113 1.78, Al106 1.87", "O121": "Al141 1.74, Al117 1.78, Al106 1.86", "Al141": "F147 1.64, F134 1.88, O133 1.74, O121 1.74", "Al143": "O125 1.69, O120 1.70, O129 1.71", "F148": "Al144 1.64", "Al119": "O133 1.77, O125 1.81, O88 1.90, O101 1.94, O98 2.00, F136 1.81", "F136": "Al119 1.81, Al110 1.83"}, "gap_eV": {"r²SCAN+rVV10": 5.66, "HSE06-D3(BJ)": 6.65}, "dipole_e_Å": 0.97, "positions_Å": "Al119 8.04 1.61 13.92; O121 10.47 3.60 14.77; O125 9.54 1.13 14.81; O127 12.18 1.55 14.78; F136 6.96 0.37 14.67; Al141 8.96 3.99 15.53; Al143 9.84 -0.53 15.00; F148 13.44 2.67 17.14"}, {"state": "Al(OCH₃)₃", "formula": "AlC₃H₉O₃", "other_starts_relaxed_by_dft_lie_higher_by_eV": [0.07], "bonded_neighbours_Å": {"Al1": "O7 1.68, O12 1.68, O2 1.68"}, "bader_charges_e": {"Al1": 2.55, "O2": -1.43, "O7": -1.43, "O12": -1.43}, "homo_lumo_gap_eV": {"r²SCAN+rVV10": 5.85, "HSE06-D3(BJ)": 6.65}, "positions_Å": "Al1 8.82 9.42 8.37; O2 7.90 10.07 7.12; C3 7.09 11.23 7.05; H4 7.47 11.89 6.26; H5 6.07 10.94 6.79; H6 7.07 11.79 7.99; O7 8.88 10.19 9.86; C8 9.56 9.88 11.06; H9 10.21 10.71 11.33; H10 8.83 9.74 11.86; H11 10.16 8.97 10.98; O12 9.67 8.00 8.12; C13 9.81 7.15 7.00; H14 9.22 7.50 6.14; H15 10.86 7.09 6.70; H16 9.46 6.14 7.25"}, {"state": "AlF₃", "formula": "AlF₃", "bonded_neighbours_Å": {"Al1": "F4 1.63, F3 1.63, F2 1.63"}, "bader_charges_e": {"Al1": 2.6, "F4": -0.87}}, {"state": "(Al(OCH₃)₃)₂", "formula": "Al₂C₆H₁₈O₆", "other_starts_relaxed_by_dft_lie_higher_by_eV": [0.05], "bonded_neighbours_Å": {"Al1": "O2 1.69, O7 1.70, O12 1.82, O28 1.83", "Al17": "O18 1.69, O23 1.70, O28 1.82, O12 1.83"}, "bader_charges_e": {"Al1": 2.58, "Al17": 2.58, "O28": -1.47}}, {"state": "Si(CH₃)₃(OCH₃)", "formula": "SiC₄H₁₂O", "bonded_neighbours_Å": {"Si1": "O14 1.65, C6 1.86, C10 1.87, C2 1.87"}, "bader_charges_e": {"Si1": 3.05, "C10": -0.73, "O14": -1.42}}, {"state": "SiF(CH₃)₃", "formula": "SiC₃H₉F", "bonded_neighbours_Å": {"Si1": "F2 1.61, C11 1.86, C3 1.86, C7 1.86"}, "bader_charges_e": {"Si1": 3.06, "F2": -0.88, "C11": -0.75}}]}, "run_times": ["r²SCAN+rVV10 relaxation in our DFT code, with the learned potential PET-MAD choosing the steps, 41 runs (150 to 166 atoms): 62 to 665 s each on 16 vCPUs (AMD EPYC, AMD EPYC 9755, Intel Xeon, Intel Xeon 6975P-C).", "r²SCAN+rVV10 single point in our DFT code, with a search for lower electronic states, 40 runs (150 to 166 atoms): 54 to 236 s each on 16 vCPUs (AMD EPYC, AMD EPYC 9755, Intel Xeon, Intel Xeon 6975P-C).", "search for low forms with the learned potential PET-MAD and D3(BJ), 15 runs (150 to 166 atoms): 1,016 to 7,473 s each on 16 vCPUs (AMD EPYC, Intel Xeon).", "search for low forms with the learned potential PET-MAD and D3(BJ), 2 runs (154 atoms): 2,964 to 3,187 s each on 32 vCPUs (AMD EPYC, Intel Xeon).", "rev-vdW-DF2 single point in our DFT code, with a search for lower electronic states, 5 runs (150 to 166 atoms): 60 to 110 s each on 16 vCPUs (AMD EPYC, AMD EPYC 9755).", "RPBE single point in our DFT code, with a search for lower electronic states, 5 runs (150 to 166 atoms): 42 to 133 s each on 16 vCPUs (AMD EPYC, AMD EPYC 9755, Intel Xeon).", "HSE06-D3(BJ) single point in our DFT code, with a search for lower electronic states, 3 runs (150 to 154 atoms): 13 to 21 s each on one H100.", "ωB97M-V single point in our DFT code, with a search for lower electronic states, 3 runs (150 to 154 atoms): 32 to 36 s each on one H100.", "HSE06-D3(BJ) single point in our DFT code, with a search for lower electronic states, 2 runs (162 to 166 atoms): 668 to 675 s each on 16 vCPUs (Intel Xeon).", "ωB97M-V single point in our DFT code, with a search for lower electronic states, 2 runs (162 to 166 atoms): 969 to 1,573 s each on 16 vCPUs (Intel Xeon).", "search for a molecule's low forms with the learned potential OrbMol-v2, 7 runs (2 to 31 atoms): 9 to 153 s each on 8 vCPUs (AMD EPYC, Intel Xeon).", "r²SCAN+rVV10 relaxation of a molecule in our DFT code, with the learned potential OrbMol-v2 choosing the steps, 9 runs (2 to 32 atoms): 12 to 78 s each on 16 vCPUs (AMD EPYC, Intel Xeon).", "r²SCAN+rVV10 single point of a molecule in our DFT code, with a search for lower electronic states, 7 runs (2 to 18 atoms): 29 to 109 s each on 8 vCPUs (AMD EPYC, Intel Xeon).", "rev-vdW-DF2 single point of a molecule in our DFT code, with a search for lower electronic states, 6 runs (2 to 18 atoms): 18 to 36 s each on 8 vCPUs (AMD EPYC).", "RPBE single point of a molecule in our DFT code, with a search for lower electronic states, 6 runs (2 to 18 atoms): 9 to 18 s each on 8 vCPUs (AMD EPYC).", "HSE06-D3(BJ) single point of a molecule in our DFT code, with a search for lower electronic states, 4 runs (2 to 14 atoms): 19 to 38 s each on 8 vCPUs (AMD EPYC).", "ωB97M-V single point of a molecule in our DFT code, with a search for lower electronic states, 3 runs (2 to 6 atoms): 63 to 80 s each on 8 vCPUs (AMD EPYC).", "HSE06-D3(BJ) single point of a molecule in our DFT code, with a search for lower electronic states, 3 runs (16 to 32 atoms): 10 to 18 s each on one H200.", "ωB97M-V single point of a molecule in our DFT code, with a search for lower electronic states, 4 runs (14 to 32 atoms): 18 to 26 s each on one H200.", "r²SCAN+rVV10 single point of a molecule in our DFT code, with a search for lower electronic states, 2 runs (32 atoms): 47 to 93 s each on 16 vCPUs (AMD EPYC, Intel Xeon).", "rev-vdW-DF2 single point of a molecule in our DFT code, with a search for lower electronic states (32 atoms): 29 s on 16 vCPUs (AMD EPYC).", "RPBE single point of a molecule in our DFT code, with a search for lower electronic states (32 atoms): 27 s on 16 vCPUs (AMD EPYC).", "a run of our DFT code that needed more memory (14 atoms): 55 s on 8 vCPUs (AMD EPYC)."]}